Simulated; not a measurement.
{"defect": "interstitial O", "place": "2.3 Å into the amorphous SiO₂ from interface 3, the second interface of SiO₂ with ZrO₂", "stack": "ZrO₂/SiO₂ on Si(001)", "series": ["interstitial O in a stack of ZrO₂/SiO₂ on Si(001), by its depth at interface 3, the second interface of SiO₂ with ZrO₂"], "model": "The clean cell has 289 atoms and is 10.9 × 10.9 Å in the plane. It repeats 16 Å of Si, 6 Å of amorphous SiO₂, 10 Å of amorphous ZrO₂ and 6 Å of amorphous SiO₂, with no vacuum. The cell is a periodic stack of 16 Å of Si(001), at its own r²SCAN lattice in the plane, and 10 Å of amorphous ZrO₂, of about 5.5 g/cm³, with 6 Å of amorphous SiO₂ between them on each side. The channel's two faces have 24 Si–O and 4 Si–H bonds, and 2 Si–Si between their own atoms. The film has just enough oxygen to close every shell. The learned potentials NEP89 and PET-MAD melted the film and cooled it over about 160 ps, with restraints that kept the faces' chosen bonds, the layers and a small dipole, and kept it from crystallising. It was chosen from several such quenches for a clean gap and a weak field in the channel, in r²SCAN, as HfO₂/SiO₂ on Si(001), whose elements were then changed. r²SCAN made and undid 12 defects in it, to let it settle, and relaxed its atoms and its period. A real interface has many local structures, and this is only one model.", "method": "Plane-wave PAW DFT in our DFT code, with waves that fade out about a cutoff of 510 eV and end at 561, the one k-point (¼, ¼, ¼) and 0.01 eV of Gaussian smearing. The meta-GGA r²SCAN and the screened hybrid HSE06 each relaxed all the atoms, at a fixed lattice. The learned potential PET-MAD, which knows no charge, relaxed 120 starts near this site and proposed 28 forms. Rough neutral single points, and then the relaxed states' orbitals, suggested which charges could be stable with the Fermi level between about -1.6 and 2.7 eV on HSE06's scale below. No charge past ±4 was tried, nor past ±2 in a cell that differs from the clean one only by an O atom or an added H. r²SCAN relaxed the likeliest forms, and some that were built by rule, with the charge 0, −1 or −2. In each charge that it held, it also relaxed any new form among the lowest two that another learned potential found from those forms and 32 or more distortions. That search had two rounds, whose starts and forms are counted together, repeats included. The second had more and other distortions, and handed up to twice as many forms to r²SCAN. HSE06 relaxed the lowest of them and further starts, with the charge 0. Each charge's lowest state was then solved again, in every functional, with a free spin and a search for lower electronic states. A charge counts only if it stays at the defect. Its periodic images are removed by this study's own solution of Komsa and Pasquarello's model, with a Gaussian charge and a fitted dipole between layers of calculated permittivity, lined up at the far atoms. As a check, HSE06 relaxed each state again in a cell of twice the area, without that search. A layer's band edges are calculated apart, in the same functional on a k-mesh, and lined up by the potential at its inner atoms. They are the bulk material's, and lack a thin layer's confinement, though a monolayer's are those of the lone sheet. A crystal's have r²SCAN's shift from spin–orbit coupling, which nothing else has, and a glass's lie in the tails of its bands. No energy has vibrations or temperature.", "known_errors": "Against 10 measured levels of dangling bonds at Si and SiC under SiO₂, HSE06 was 0.58 eV off on average (28% of the gap). That failed our check, as it did no better between like cases than predicting no change. On Si its +1/0 levels were on average 0.31 eV too low (28%), and its 0/−1 levels 0.13 eV too high (12%). On SiC those of a C adatom over a second-layer C, which may not be the measured centre, were 2.01 eV too high (62%). Against 46 measured levels of main-group defects in bulk crystals, placed in the middle of such stacks' channels, HSE06 gave a value for 43, and was 0.13 eV off on average (7% of the gap). That missed our marks, but beat predicting no change between like cases. Against 24 measured levels of transition metals placed likewise, HSE06 was 0.18 eV off on average (13% of the gap). That passed our check. Against 9 measured levels in insulators, which are less surely assigned, HSE06 gave a value for 7, and was 0.54 eV off on average (8% of the insulator's calculated gap), mostly too low. That missed our marks, but beat predicting no change between like cases. Against 36 measured valence offsets at insulators, HSE06 was 0.73 eV off on average (36% of their size), mostly too low. That missed our marks, but beat predicting no change between like cases. HSE06's isotropic hyperfine couplings were a median of 22% from 9 measured ones. That missed our marks, but beat predicting no change between like cases. This stack's HSE06 barrier for holes from Si into amorphous SiO₂, as a mean over its interfaces, is 0.61 eV (14%) under the median of 4 laboratories' measurements. This stack's HSE06 barrier for electrons from the valence edge of Si into amorphous SiO₂, as a mean over its interfaces, is 0.63 eV (15%) under the median of 2 laboratories' measurements. A 4×4 k-mesh moved r²SCAN's formation energies of seven defects by up to 0.03 eV (about 1%) in a stack on Si that is 12 Å wide, and a Si vacancy's by 0.18 eV (about 5%) in one of 11 Å. The search for forms had one round unless the method says two, and it can miss a lower one, above all in a glass. After one round, a harder search put some charge over 0.1 eV lower in r²SCAN in 18 of 70 random defects, by 0.55 eV on average (19% of those formation energies) and up to 1.3. After two, a third round did so in 8 of 50 others, by 0.47 eV on average (23% of those formation energies) and up to 1.0. A state with fewer than two unpaired electrons had our DFT code's light search for lower electronic states, and its standard one lowered none of 180 such states. In 139 defects, VASP's r²SCAN levels on the same structures differed by 0.02 eV on average (0.8% of the first layer's HSE06 gap).", "notes": ["Other charges were tried only in r²SCAN, which gave none that HSE06 took up. This cell can't show a shallow level.", "The defect may have further levels in its own layer's wider gap, since a charge whose orbital lies in the bands of Si can't be kept on it here."], "conventions": "Edges, levels and orbitals count from each functional's own valence edge of Si, where that layer comes nearest to the defect. A formation energy has the Fermi level there, and exchanges atoms with O₂ molecules. Atoms keep their numbers in the clean stack. The near atoms' places count from the defect's centre, with z across the layers. Each is at its periodic image nearest that, so a bond may cross the cell's edge. An IAO charge is an atom's charge in our DFT code's intrinsic atomic orbitals.", "band_edges_eV": {"HSE06": {"Si": {"valence": 0.0, "conduction": 1.13}, "amorphous ZrO₂": {"valence": -3.3, "conduction": 1.77}, "amorphous SiO₂": {"valence": -3.82, "conduction": 3.66}}, "HISS": {"Si": {"valence": 0.0, "conduction": 1.41}, "amorphous ZrO₂": {"valence": -3.71, "conduction": 2.15}, "amorphous SiO₂": {"valence": -4.33, "conduction": 4.21}}, "TASK": {"Si": {"valence": 0.0, "conduction": 1.0}, "amorphous ZrO₂": {"valence": -3.06, "conduction": 1.61}, "amorphous SiO₂": {"valence": -3.59, "conduction": 4.9}}, "r²SCAN": {"Si": {"valence": 0.0, "conduction": 0.76}, "amorphous ZrO₂": {"valence": -2.84, "conduction": 1.16}, "amorphous SiO₂": {"valence": -3.23, "conduction": 3.13}}, "G₀W₀ from HSE06, in the bulk crystal, on HSE06's scale, with no like correction to the defect's levels": {"known_error": "G₀W₀'s edges aren't shown to be better than the hybrids'. It has no vertex terms or vibrations, its gap of Si is 1.41 eV, or 26% over the 1.12 measured at room temperature, and a start from r²SCAN made seven crystals' gaps 6 to 15% narrower.", "Si": {"valence": -0.55, "conduction": 0.86}}}, "lowest held charges as the Fermi level rises through the gap of Si": {"HSE06": ["0"], "HISS": ["0"], "TASK": ["0"], "r²SCAN": ["0"]}, "charge_states": [{"charge": "0", "formation_energy_eV": {"HSE06": 0.56, "HISS": 0.49, "r²SCAN": 0.54}, "in_HSE06": {"net_spin_moment_mu_B": 0, "atoms": [{"atom": "O290", "bonds_angstrom": {"O276": 1.427, "Si131": 1.662}, "bond_angles_degrees": [117.0], "iao_charge": -0.48}, {"atom": "Si131", "bonds_angstrom": {"O161": 1.587, "O213": 1.592, "O258": 1.661, "O290": 1.662}, "bond_angles_degrees": [96.5, 106.4, 107.4, 112.7, 115.9, 117.5], "iao_charge": 1.83, "iao_charge_in_the_clean_stack": 1.83}, {"atom": "O276", "bonds_angstrom": {"O290": 1.427, "Si243": 1.662}, "bond_angles_degrees": [115.0], "iao_charge": -0.48, "iao_charge_in_the_clean_stack": -0.9}], "new_bonds_angstrom": {"Si131–O290": 1.66, "O276–O290": 1.43}, "broken_bonds_angstrom": {"Si131–O276": 2.64}, "largest_move_of_a_host_atom_angstrom": {"within 5 Å": 0.77, "beyond": 0.27}, "included_correction_for_periodic_images_eV": 0.0, "near_atoms_angstrom": {"O290": [0.0, 0.0, 0.0], "O276": [0.57, -0.4, 1.25], "Si131": [-1.55, 0.6, 0.03], "O258": [-1.73, 0.76, -1.61], "Si243": [1.88, -1.42, 1.13], "O161": [-2.64, -0.35, 0.68], "O213": [-1.77, 2.04, 0.68], "O232": [1.63, -2.35, -0.17], "H116": [-0.6, 0.76, 2.72], "O157": [2.01, 2.26, -0.09], "O191": [0.57, 0.74, -2.92], "Si222": [-0.78, 1.6, -2.68], "O186": [-0.11, 2.87, -1.95], "O194": [3.31, -0.71, 0.91], "Zr278": [2.05, 2.19, -2.05], "Si224": [2.35, -2.52, -1.57], "O111": [1.89, -2.22, 2.52]}}, "change of HSE06's formation energy in a cell of twice the area, eV": -0.08, "higher_forms_without_the_electronic_search": {"r²SCAN": [{"eV_higher": 1.06, "net_spin_moment_mu_B": 0, "new_bonds_angstrom": {"O157–O290": 1.47, "Si203–O290": 1.68, "Zr278–O290": 2.21}, "broken_bonds_angstrom": {"O157–Si203": 2.63}}, {"eV_higher": 1.89, "net_spin_moment_mu_B": 0, "new_bonds_angstrom": {"Zr170–O290": 2.08, "O186–O290": 1.45, "O191–Zr206": 2.48}, "broken_bonds_angstrom": {"Zr170–O186": 2.88, "O191–Zr278": 3.52}}]}}], "to_add_to_HSE06's_formation_energies_eV": {"with O from amorphous SiO₂ that is in equilibrium with the element Si": 4.29}, "charges_tried_and_not_held": {"r²SCAN": {"−1": "the charge or a change of bonds went elsewhere in the stack", "−2": "the charge or a change of bonds went elsewhere in the stack"}}, "agreement_of_the_functionals": {"formation_energies_of_one_sign": "1 of 1"}, "run_times": ["r²SCAN relaxation in our DFT code, 8 runs (289 to 290 atoms): 106 to 1,011 s each on 16 vCPUs (AMD EPYC, Intel Xeon, Intel Xeon 6975P-C).", "search of the defect's forms with the learned potential PET-MAD, 2 runs (290 atoms): 1,115 to 1,874 s each on 16 vCPUs (AMD EPYC).", "r²SCAN single point with a search for lower states in our DFT code, 2 runs (289 to 290 atoms): 267 to 782 s each on 16 vCPUs (AMD EPYC, Intel Xeon).", "r²SCAN rough single points on the proposed forms in our DFT code, 6 runs (290 atoms): 65 to 184 s each on 16 vCPUs (AMD EPYC, Intel Xeon, Intel Xeon 6975P-C).", "relaxations with a learned potential, and not DFT, 2 runs (290 atoms): 8 to 9 s each on one shared H100.", "r²SCAN relaxation in our DFT code, 6 runs (289 to 290 atoms): 13 to 26 s each on one H100.", "r²SCAN single point with a search for lower states in our DFT code (290 atoms): 17 s on one H100.", "HSE06 relaxation in our DFT code (289 atoms): 528 s on 32 vCPUs (AMD EPYC).", "HSE06 single point with a search for lower states in our DFT code (289 atoms): 1,065 s on 32 vCPUs (AMD EPYC).", "HSE06 relaxation in our DFT code, 3 runs (290 to 579 atoms): 23 to 58 s each on one H100.", "HSE06 single point with a search for lower states in our DFT code (290 atoms): 59 s on one H100.", "HISS single point with a search for lower states in our DFT code (290 atoms): 78 s on one H100.", "HISS single point with a search for lower states in our DFT code (289 atoms): 1,199 s on 32 vCPUs (AMD EPYC).", "TASK single point with a search for lower states in our DFT code (290 atoms): 19 s on one H100.", "TASK single point with a search for lower states in our DFT code (289 atoms): 371 s on 16 vCPUs (AMD EPYC)."]}